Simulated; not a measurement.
{"formula": "Ca7NbSi4O17F", "space_group": "Pc", "property": "surface energy and band edges", "of": {"face": "(0 1 0)", "termination": "half a plane of O, with O at 0.27 Å, 2 O (out of 3 O) at 0.45 Å, half a plane of O at 0.60 Å and Si at 0.88 Å beneath it as cut"}, "method": {"name": "r²SCAN on a slab, with HSE06 for the band edges that are marked so", "program": "dft", "known_error": "In our tests on ten faces, ionisation energies were on average 0.4 eV off in HSE06 and 0.8 in r²SCAN, and up to 1.1 and 1.7 too low (MgO), and seven faces' affinities 0.3 and 0.4 eV off on average, and up to 0.9 and 1.2; the surface energy is untested."}, "notes": ["The band edges are the crystal's own, and leave out the face's states in the gap.", "The cut isn't flat, but goes round some atoms.", "The cut breaks 16.0 Ca–O (2.34 to 2.79 Å) and 5.3 Nb–O (2.12 to 2.13 Å) bonds per nm², for the two new faces together.", "The slab is bare and stoichiometric. A learned potential (PET-OMat) chose its cut and starting positions, from which r²SCAN relaxed it, with its middle held. A reconstruction may have been missed.", "The remaining notes are on the crystal's structure and ground state.", "In a wide-gap oxide of Ti, V, Nb, Ta, Mo or W, the gap in r²SCAN is typically 0 to 15% below the measured edge of absorption, by our tests."], "caution": "Some of these results are doubtful; see the notes after them.", "values": {"surface_energy_J_per_m2": 1.53, "ionisation_energy_eV": 8.19, "electron_affinity_eV": 3.81, "ionisation_energy_hse06_eV": 9.02, "electron_affinity_hse06_eV": 3.43, "gap_at_face_eV": 3.03, "filled_surface_states_above_valence_top_eV": 1.36, "tensile_surface_stress_averaged_over_directions_N_per_m": -0.6, "outer_atoms_move_out_from_slab_middle_A": {"O": -0.39}}, "structure": {"cell": {"a": 7.382, "b": 10.436, "c": 10.824, "beta": 109.7}, "sites": [["Ca", "2a", 0, 0.1197, 0], ["Ca", "2a", 0.1358, 0.3345, 0.7345], ["Ca", "2a", 0.2054, 0.1479, 0.3773], ["Ca", "2a", 0.3299, 0.3643, 0.152], ["Ca", "2a", 0.5132, 0.1294, 0.9783], ["Ca", "2a", 0.647, 0.3466, 0.7478], ["Ca", "2a", 0.7135, 0.1677, 0.3908], ["Nb", "2a", 0.8258, 0.3603, 0.1271], ["Si", "2a", 0.0321, 0.4321, 0.4495], ["Si", "2a", 0.3347, 0.0535, 0.6924], ["Si", "2a", 0.4492, 0.4458, 0.4323], ["Si", "2a", 0.8959, 0.0581, 0.7018], ["O", "2a", 0.0158, 0.2805, 0.4687], ["O", "2a", 0.0565, 0.2629, 0.1862], ["O", "2a", 0.1131, 0.0306, 0.6942], ["O", "2a", 0.2602, 0.4733, 0.4776], ["O", "2a", 0.3155, 0.002, 0.5481], ["O", "2a", 0.3912, 0.2021, 0.727], ["O", "2a", 0.4181, 0.4694, 0.8011], ["O", "2a", 0.4561, 0.0348, 0.3138], ["O", "2a", 0.4541, 0.2974, 0.3941], ["O", "2a", 0.6244, 0.4877, 0.5627], ["O", "2a", 0.6418, 0.271, 0.1788], ["O", "2a", 0.7518, 0.2797, 0.9635], ["O", "2a", 0.7622, 0.0058, 0.5608], ["O", "2a", 0.8745, 0.2091, 0.7253], ["O", "2a", 0.9067, 0.4871, 0.3052], ["O", "2a", 0.9031, 0.0236, 0.3302], ["O", "2a", 1.0053, 0.4953, 0.0756], ["F", "2a", 0.233, 0.2528, 0.9564]], "relaxed_in": "r²SCAN", "starting_structure": "a measured one from the Crystallography Open Database", "slab": {"atoms": 120, "thickness_A": 20.9, "surface_cell": {"a": 7.38, "b": 10.82, "gamma": 70.3}}}, "ground_state": {"method": "r²SCAN", "program": "dft", "energy_above_hull_meV_per_atom": 0, "magnetic_order": "none"}, "notes_on_the_results": {"notes": ["Relaxing moves Ca atoms by up to 1.5 Å, so the values are of a face that has rearranged, and may no longer end as it was cut.", "Another cut of this face, which the learned potential puts about as low or lower, wasn't calculated to the end or failed a check."]}, "run_times": {"this_property": ["The learned potential PET-OMat, first guess at the structure, which DFT may not use (60 atoms): 22 s on 4 vCPUs (Intel Xeon).", "The learned potential PET-OMat, screening and relaxations of candidate slabs, 6 runs: from 10 s (at most 128 atoms) to 24 min (at most 200 atoms, 6 faces) on 16 vCPUs, summing to 65 min.", "r²SCAN single point, 23 runs: from 18 s (60 atoms, 14 k-points) to 18 min (180 atoms, 32 k-points, cell with vacuum) on 16 vCPUs (AMD EPYC), summing to 79 min.", "r²SCAN single point, 2 runs (300 atoms, 18 k-points, cell with vacuum): 14 to 16 min each on 32 vCPUs.", "r²SCAN relaxation in a fixed cell, 4 runs (cell with vacuum): from 44 s (60 atoms, 6 k-points, 9 steps) to 2.5 min (180 atoms, 4 k-points, 6 steps) on 16 vCPUs (AMD EPYC), summing to 6.5 min.", "r²SCAN single point with band energies, 3 runs: from 16 s (60 atoms, 12 k-points, bands at 1 k-point) to 6.2 min (180 atoms, 4 k-points, bands at 14 k-points, cell with vacuum) on 16 vCPUs (AMD EPYC), summing to 9.4 min.", "r²SCAN single point with band energies (60 atoms, 6 k-points, bands at 1 k-point): 34 s on 4 vCPUs (AMD EPYC).", "HSE06 single point with band energies (60 atoms, 6 k-points, bands at 3 k-points): 79 s on 16 vCPUs (AMD EPYC).", "HSE06 single point, 2 runs (cell with vacuum): 91 s (60 atoms, 4 k-points) and 2.6 min (120 atoms, 2 k-points) on 16 vCPUs (AMD EPYC).", "Together these used 60 vCPU-hours.", "These runs were for 7 cuts of its faces together."]}}